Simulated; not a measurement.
{"formula": "La2RhCuAu", "space_group": "P2_1/m", "property": "electric field gradients and quadrupole couplings", "method": {"name": "r²SCAN", "program": "dft", "known_error": "These runs use's own PAW data, which differ from the ground state's."}, "notes": ["The gradients are for atoms at rest. Vzz is the tensor's principal value of largest size. A coupling is the size of eQVzz/h, for the isotope's tabulated quadrupole moment Q (Stone, IAEA, INDC(NDS)-0833, 2021). A site's number counts its element's sites in the structure's order.", "Spin–orbit coupling is left out, which can move the gradients at and beside Au. In our tests it moved some heavy elements' by next to nothing, and Bi's in Bi₂Se₃ by over half."], "caution": "Some of these results are doubtful; see the notes after them.", "values": {"sites": {"La1": {"Vzz_1e21_V_per_m2": 6.72, "asymmetry": 0.33, "isotope": "139La", "quadrupole_coupling_size_MHz": 33.5, "highest_NQR_line_MHz": 7.09}, "La2": {"Vzz_1e21_V_per_m2": 8.21, "asymmetry": 0.58, "isotope": "139La", "quadrupole_coupling_size_MHz": 40.9, "highest_NQR_line_MHz": 8.45}, "Rh": {"Vzz_1e21_V_per_m2": -14.7, "asymmetry": 0.46}, "Cu": {"Vzz_1e21_V_per_m2": -3.09, "asymmetry": 0.39, "isotope": "63Cu", "quadrupole_coupling_size_MHz": 16.4, "highest_NQR_line_MHz": 8.42}, "Au": {"Vzz_1e21_V_per_m2": -17.0, "asymmetry": 0.7, "Vzz_axis": "at 55° to its shortest bond (to Cu)", "isotope": "197Au", "quadrupole_coupling_size_MHz": 224, "highest_NQR_line_MHz": 121}}}, "structure": {"cell": {"a": 7.254, "b": 4.336, "c": 7.702, "beta": 106.78}, "sites": [["La", "2e", 0.1429, 0.25, 0.3534], ["La", "2e", 0.2813, 0.25, 0.9416], ["Rh", "2e", 0.8679, 0.25, 0.9014], ["Cu", "2e", 0.5477, 0.25, 0.6499], ["Au", "2e", 0.6679, 0.25, 0.3447]], "relaxed_in": "r²SCAN", "starting_structure": "a calculated one from the Alexandria database"}, "ground_state": {"method": "r²SCAN", "program": "dft", "energy_above_hull_meV_per_atom": 75, "magnetic_order": "none"}, "notes_on_the_results": {"notes": ["By Löwdin's projections in the DFT code, Au's d orbitals hold 9.64 electrons, and dxy + dx²−y² − (dxz + dyz)/2 − dz² is −0.01, with z along the axis of Vzz. These counts move charge from anions to cations, so they compare only between sites with like neighbours, and to about 0.03 electron. A positive imbalance makes Vzz more positive, but uneven p orbitals, which aren't counted, often outweigh it.", "The gradient at Au is less sure than the known error says. Those of linear gold(I) were 11 to 38% too small, and those of square-planar gold(III) up to 1.9 mm/s off, most of all where the measured one is near zero.", "At La1, La2, Rh and Cu, a coarser mesh of k-points may change the gradient by up to a quarter, or by 0.04 × 10²¹ V/m² where it is small."]}, "run_times": {"this_property": ["r²SCAN single point with electric field gradients (10 atoms, 1,728 k-points): 3.9 min on 16 vCPUs (Intel Xeon).", "r²SCAN single point with electric field gradients on a coarser k-mesh as a check (10 atoms, 840 k-points): 3.1 min on 4 vCPUs (Intel Xeon).", "r²SCAN single point (10 atoms, 384 k-points): 22 s on 16 vCPUs (AMD EPYC).", "Together these used 80 vCPU-minutes."]}}